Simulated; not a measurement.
{"formula": "FeRh2Ir", "space_group": "I4/mmm", "property": "altermagnetism and spin splitting", "method": {"name": "r²SCAN", "program": "dft", "known_error": "Its classing of a given order agreed with a second analysis for all 137 antiferromagnets in our tests, so it is as sure as the calculated order and structure."}, "notes": ["These values belong to the calculated collinear order, which may well not be the real one, and another order would have others.", "The values leave out spin–orbit coupling.", "The remaining notes are on the crystal's structure and ground state.", "r²SCAN puts the magnetic metals Cr, Fe and Co too low in energy beside many of their compounds, so one that has been made can seem unstable, most of all where that element is among its competing phases.", "r²SCAN can give a metal moments that are too large, or that the real one lacks, and can choose the wrong order."], "caution": "The crystal's structure or ground state is in some doubt; see the notes after the results.", "structure": {"cell": {"a": 3.779, "c": 7.585}, "sites": [["Fe", "2a", 0, 0, 0], ["Rh", "4d", 0, 0.5, 0.25], ["Ir", "2b", 0, 0, 0.5]], "relaxed_in": "r²SCAN", "starting_structure": "a calculated one from the Alexandria database"}, "values": {"is_altermagnet": false, "largest_spin_moment_within_a_sphere_μB": 3.3}, "ground_state": {"method": "r²SCAN", "program": "dft", "energy_above_hull_meV_per_atom": 20, "magnetic_order": "antiferromagnetic"}, "notes_on_the_results": {"notes": ["In the calculated order, spins are opposed in 1/4 of the Fe–Fe pairs at 3.78 Å and in 1/4 at 4.64 Å. The real crystal's pattern can be another.", "It isn't an altermagnet, since a translation takes one spin's atoms to the other's, which makes the two spins' bands the same at every k-point. None of the orders that were searched is one.", "The remaining notes are on the crystal's structure and ground state.", "A non-collinear magnetic order, of which none was calculated, is likely to be lower.", "In its magnetic order, a distortion shifts atoms by up to 0.01 Å, which is averaged out in the structure that is given."]}}